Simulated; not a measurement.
{"formula": "Ti12ZnSn3", "space_group": "Pmmm", "property": "orbital make-up of the electronic states", "method": {"name": "r²SCAN, with Löwdin's projections of the states", "program": "our DFT code", "known_error": "In our tests on 61 crystals, our DFT code and VASP agreed within 0.05 eV on a centre and 1 point on a share nine times in ten, but another choice of orbitals often changes a share by 10 to 60% of itself, and typically moves a centre by 0.1 eV, or by 0.3 for an early metal's d and 0.7 for a metal's p."}, "notes": ["Our DFT code projects the states on free atoms' orbitals, made orthogonal by Löwdin's method, and our own script averages over energy, so counts and shares are approximate.", "A shell's centre is the mean energy of the middle 80% of its filled states, over all its element's atoms, and its marks are the means around their 10% and 90% points. Its count includes its share of the bonds, so a formally empty shell has one too.", "In our tests against measurement (in arXiv:1505.05245 and arXiv:2007.11150), r²SCAN put the d states of Zn and Cd 1.6 to 3.2 eV too high.", "Energies are from the Fermi level, and states are counted down to −17 eV. A shell may have gaps between its marks, so its centre is a mean and needn't be a level. Weight in a distant band can pull a mark far out, and the centre too.", "Densities of states are of both spins, and are converged to about 5%, except beside narrow peaks and in dips. Those at the Fermi level are averaged over about 0.1 eV, so beside a steep edge they take in its tail.", "The rest of the states lies in shells that aren't named, such as most elements' outer s, or in no orbital, as between the atoms. Most metals' empty p shells aren't projected on, so their neighbours' counts and shares take in part of that weight.", "These states are calculated without spin–orbit coupling, which would split Sn 5p.", "The remaining notes are on the crystal's structure and ground state.", "r²SCAN can give a metal moments that are too large, or that the real one lacks, and can choose the wrong order."], "caution": "The crystal's structure or ground state is in some doubt; see the notes after the results.", "values": {"filled_shells": {"Ti 3d": {"electrons_per_atom": 3.0, "centre_eV": -1.27, "lower_mark_eV": -3.3, "upper_mark_eV": -0.3}, "Zn 3d": {"electrons_per_atom": 9.9, "centre_eV": -6.98, "lower_mark_eV": -7.0, "upper_mark_eV": -6.9}, "Sn 5s": {"electrons_per_atom": 1.4, "centre_eV": -8.36, "lower_mark_eV": -9.0, "upper_mark_eV": -5.9}, "Sn 5p": {"electrons_per_atom": 3.4, "centre_eV": -3.12, "lower_mark_eV": -4.6, "upper_mark_eV": -1.3}}, "states_at_the_fermi_level_per_eV_per_atom": 0.8, "mean_states_per_eV_per_atom_in_ranges_from_the_fermi_level": {"−1.5 to 0 eV": 1.21, "−0.3 to 0 eV": 1.0, "0 to 0.3 eV": 1.1, "0 to 1.5 eV": 0.98}, "shares_at_the_fermi_level_percent": {"Ti 3d": 87, "Sn 5p": 4, "the rest": 9}, "states_at_the_fermi_level_per_eV_per_atom_of_its_element": {"Ti 3d": 0.93, "Zn 3d": 0.021, "Sn 5s": 0.011, "Sn 5p": 0.15}}, "structure": {"cell": {"a": 5.207, "b": 5.197, "c": 10.411}, "sites": [["Ti", "2i", 0.2582, 0, 0], ["Ti", "2j", 0.2507, 0, 0.5], ["Ti", "2r", 0, 0.5, 0.1175], ["Ti", "2r", 0, 0.5, 0.3716], ["Ti", "4v", 0.5, 0.2521, 0.2434], ["Zn", "1f", 0.5, 0.5, 0], ["Sn", "1h", 0.5, 0.5, 0.5], ["Sn", "2q", 0, 0, 0.2498]], "relaxed_in": "r²SCAN", "starting_structure": "a calculated one from the Alexandria database"}, "ground_state": {"method": "r²SCAN", "program": "our DFT code", "energy_above_hull_meV_per_atom": 22, "magnetic_order": "ferrimagnetic", "kind_of_order_is_decided_in_this_method": false}, "notes_on_the_results": {"notes": ["Within 1.5 eV of the Fermi level the density of states, per eV and atom and averaged over about 0.1 eV, is highest (1.62) at −1.30 eV. It stays above half of that from −1.63 to −0.03 eV, which reaches beyond those 1.5 eV. Within 1.5 eV of the Fermi level it is lowest (0.56) at +1.15 eV.", "The remaining notes are on the crystal's structure and ground state.", "The magnetic order is undecided, since the lowest states are too close to rank with confidence.", "In its magnetic order, a distortion shifts atoms by up to 0.03 Å, which is averaged out in the structure that is given."]}, "run_times": {"this_property": ["Our DFT code, r²SCAN single point with density of states (32 atoms, 100 k-points, 567-point k-mesh for the density of states, spin-polarised): 4.9 min on 16 vCPUs (AMD EPYC)."]}}